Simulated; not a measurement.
{"formula": "Ca4PtGa", "space_group": "C2/c", "property": "electric field gradients and quadrupole couplings", "method": {"name": "r²SCAN", "program": "dft", "known_error": "These runs use the DFT code's usual PAW data, as the ground state did."}, "notes": ["The gradients are for atoms at rest. Vzz is the tensor's principal value of largest size. A coupling is the size of eQVzz/h, for the isotope's tabulated quadrupole moment Q (Stone, IAEA, INDC(NDS)-0833, 2021). A site's number counts its element's sites in the structure's order.", "Spin–orbit coupling is left out, which can move the gradients at and beside Pt. In our tests it moved some heavy elements' by next to nothing, and Bi's in Bi₂Se₃ by over half.", "We haven't compared a gradient at Pt with measurement, so the known error doesn't cover it.", "The gradients are those of the magnetic state, whose order, uneven filling of the orbitals or slight distortion can give a site a gradient or an asymmetry that the structure's symmetry forbids. Where it makes a site's atoms differ, the largest is given. An NQR line leaves out the hyperfine field of that order, which would split it."], "caution": "Some of these results are doubtful; see the notes after them.", "structure": {"cell": {"a": 9.321, "b": 13.679, "c": 6.57, "beta": 121.78}, "sites": [["Ca", "8f", 0.1212, 0.1748, 0.0847], ["Ca", "8f", 0.2057, 0.4405, 0.2778], ["Pt", "4e", 0, 0.0056, 0.25], ["Ga", "4e", 0, 0.6364, 0.25]], "relaxed_in": "r²SCAN", "starting_structure": "a calculated one from the Alexandria database"}, "values": {"sites": {"Ca1": {"Vzz_1e21_V_per_m2": -1.9, "asymmetry": 0.83, "isotope": "43Ca", "quadrupole_coupling_size_MHz": 1.88, "highest_NQR_line_MHz": 0.372}, "Ca2": {"Vzz_1e21_V_per_m2": 2.7, "asymmetry": 0.94, "isotope": "43Ca", "quadrupole_coupling_size_MHz": 2.66, "highest_NQR_line_MHz": 0.515}, "Pt": {"Vzz_1e21_V_per_m2": -18.0, "asymmetry": 0.71, "Vzz_axis": "along c (towards a neighbouring Pt)"}, "Ga": {"Vzz_1e21_V_per_m2": 6.64, "asymmetry": 0.19, "isotope": "69Ga", "quadrupole_coupling_size_MHz": 27.5, "highest_NQR_line_MHz": 13.8}}}, "ground_state": {"method": "r²SCAN", "program": "dft", "energy_above_hull_meV_per_atom": 62, "magnetic_order": "ferromagnetic", "kind_of_order_is_decided_in_this_method": false}, "notes_on_the_results": {"notes": ["At Pt, a coarser mesh of k-points changes the gradient by 10%.", "By Löwdin's projections in the DFT code, Pt's d orbitals hold 9.21 electrons, and dxy + dx²−y² − (dxz + dyz)/2 − dz² is +0.02, with z along the axis of Vzz. These counts move charge from anions to cations, so they compare only between sites with like neighbours, and to about 0.03 electron. A positive imbalance makes Vzz more positive, but uneven p orbitals, which aren't counted, often outweigh it.", "The gradient at Pt is what is left of large parts that cancel.", "At Ca1, Ca2 and Ga, a coarser mesh of k-points may change the gradient by up to a quarter, or by 0.04 × 10²¹ V/m² where it is small.", "Where the asymmetry is near 1, Vzz's sign and axis say little.", "The remaining notes are on the crystal's structure and ground state.", "The magnetic order is undecided, since no order with opposed spins was tried. DFT often gives a metal weak moments that the real one lacks, so this one's may not be real."]}, "run_times": {"this_property": ["r²SCAN single point with electric field gradients (12 atoms, 540 k-points, spin-polarised): 5.7 min on 16 vCPUs (Intel Xeon).", "r²SCAN single point with electric field gradients on a coarser k-mesh as a check (12 atoms, 288 k-points, spin-polarised): 63 s on 16 vCPUs (Intel Xeon).", "r²SCAN single point (12 atoms, 288 k-points, spin-polarised): 57 s on 16 vCPUs (AMD EPYC).", "Together these used 2.0 vCPU-hours."]}}